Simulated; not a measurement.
{"formula": "LiCdInO3", "space_group": "P2_1/m", "property": "Bader charges", "method": {"name": "r²SCAN, with Bader's analysis of the density", "program": "our DFT code", "known_error": "In our tests on over 100 crystals, our DFT code's and VASP's mean charges of an element differed by 0.01 e in the median, and by about 0.3 e at most, in perchlorates, where our DFT code's match a calculation with all the electrons."}, "notes": ["Sites are numbered by element in the order of the structure's list, and are given only where an element's atoms differ by 0.05 e or more.", "A Bader charge is not an oxidation state: in a salt it's usually smaller, and in an alloy it also counts how the atoms share the space.", "Our own script averages the atoms' charges, and gives any maximum of the density on a bond between two like atoms of a non-metal or metalloid to those atoms.", "The remaining notes are on the crystal's structure and ground state.", "The gap of an oxide of Zn, Cd, In or tetravalent Sn in r²SCAN is often half the real one."], "structure": {"cell": {"a": 5.904, "b": 3.181, "c": 7.692, "beta": 94.58}, "sites": [["Li", "2e", 0.2059, 0.25, 0.0201], ["Cd", "2e", 0.5859, 0.25, 0.2951], ["In", "2e", 0.9183, 0.25, 0.6755], ["O", "2e", 0.2175, 0.25, 0.5095], ["O", "2e", 0.6344, 0.25, 0.8256], ["O", "2e", 0.9207, 0.25, 0.168]], "relaxed_in": "r²SCAN", "starting_structure": "a calculated one from the Alexandria database"}, "values": {"mean_charges_e": {"Li": 0.91, "Cd": 1.24, "In": 1.88, "O": -1.34}, "charges_of_unlike_sites_e": {"O1": -1.31, "O2": -1.33, "O3": -1.39}, "mean_basin_volumes_Å3": {"Li": 3.4, "Cd": 15.0, "In": 11.5, "O": 14.1}}, "ground_state": {"method": "r²SCAN", "program": "our DFT code", "energy_above_hull_meV_per_atom": 52, "magnetic_order": "none"}, "run_times": {"this_property": ["Our DFT code, r²SCAN single point with Bader charges (12 atoms, 270 k-points): 36 s on 4 vCPUs (Intel Xeon)."]}}